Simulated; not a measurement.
{"formula": "Na4LaAc3Te8", "space_group": "R-3m", "property": "orbital make-up of the electronic states", "method": {"name": "r²SCAN+rVV10, with Löwdin's projections of the states", "program": "our DFT code", "known_error": "In our tests on 61 crystals, our DFT code and VASP agreed within 0.05 eV on a centre and 1 point on a share nine times in ten, but another choice of orbitals often changes a share by 10 to 60% of itself, and typically moves a centre by 0.1 eV, or by 0.3 for an early metal's d and 0.7 for a metal's p."}, "notes": ["Our DFT code projects the states on free atoms' orbitals, made orthogonal by Löwdin's method, and our own script averages over energy, so counts and shares are approximate.", "A shell's centre is the mean energy of the middle 80% of its filled states, over all its element's atoms, and its marks are the means around their 10% and 90% points. Its count includes its share of the bonds, so a formally empty shell has one too.", "Energies are from the valence-band top, and states are counted down to −12 eV, or −17 for La 5d, Ac 6d, Te 5s and Te 5p. A shell may have gaps between its marks, so its centre is a mean and needn't be a level. Weight in a distant band can pull a mark far out, and the centre too.", "The shares of the highest filled and the lowest empty state are means over any states that are degenerate with them. Those within 0.3 eV can differ, since a flatter band nearby can outweigh that state.", "The rest of the states lies in shells that aren't named, such as most elements' outer s, or in no orbital, as between the atoms. Most metals' empty p shells aren't projected on, so their neighbours' counts and shares take in part of that weight.", "The d shells of La and Ac are wide enough to take in part of the neighbours' states, so their weight in the filled states can be too high.", "The f shell of La is empty in the free atom, so its count is mixed in from other states, and its weight in the filled states depends much on the projection.", "The f shell of Ac is empty in the free atom, so its count is mixed in from other states, and its weight in the filled states depends much on the projection.", "These states are calculated without spin–orbit coupling, which would split Te 5p.", "The remaining notes are on the crystal's structure and ground state.", "The gap in r²SCAN+rVV10 is typically 20 to 30% too narrow, by our tests.", "With spin–orbit coupling a gap in r²SCAN+rVV10 is usually too narrow, so it needn't be nearer the real one than the gap without."], "values": {"filled_shells": {"La 5d": {"electrons_per_atom": 1.8, "centre_eV": null, "lower_mark_eV": null, "upper_mark_eV": -0.8}, "La 4f": {"electrons_per_atom": 0.2, "centre_eV": -0.75, "lower_mark_eV": -2.7, "upper_mark_eV": -0.3}, "Ac 6d": {"electrons_per_atom": 1.9, "centre_eV": null, "lower_mark_eV": null, "upper_mark_eV": -0.8}, "Ac 5f": {"electrons_per_atom": 0.4, "centre_eV": -1.93, "lower_mark_eV": -9.4, "upper_mark_eV": -0.3}, "Te 5s": {"electrons_per_atom": 1.7, "centre_eV": -9.67, "lower_mark_eV": -10.0, "upper_mark_eV": -9.3}, "Te 5p": {"electrons_per_atom": 4.7, "centre_eV": -1.29, "lower_mark_eV": -2.3, "upper_mark_eV": -0.4}}, "shares_within_0.3_eV_of_the_valence_band_top_percent": {"Te 5p": 88, "Ac 5f": 6, "Ac 6d": 2, "La 4f": 2, "La 5d": 1, "the rest": 2}, "shares_within_0.3_eV_of_the_conduction_band_bottom_percent": {"Ac 6d": 55, "La 5d": 25, "Te 5p": 9, "La 4f": 1, "Ac 5f": 1, "the rest": 9}, "shares_of_the_highest_filled_state_percent": {"Te 5p": 88, "Ac 5f": 8, "La 4f": 2, "the rest": 2}, "shares_of_the_lowest_empty_state_percent": {"Ac 6d": 56, "La 5d": 27, "Te 5p": 8, "the rest": 8}}, "structure": {"cell": {"a": 9.432, "c": 22.287}, "sites": [["Na", "3a", 0, 0, 0], ["Na", "9e", 0.5, 0, 0], ["La", "3b", 0, 0, 0.5], ["Ac", "9d", 0.5, 0, 0.5], ["Te", "6c", 0, 0, 0.2516], ["Te", "18h", 0.1634, 0.8366, 0.5834]], "relaxed_in": "r²SCAN+rVV10", "starting_structure": "a calculated one from the Alexandria database"}, "ground_state": {"method": "r²SCAN+rVV10", "program": "our DFT code", "energy_above_hull_meV_per_atom": 2, "magnetic_order": "none"}, "notes_on_the_results": {"notes": ["Part of La 5d lies far down, among the s bands, which pull its lower mark down to −8.1 eV, and can pull its centre too, which comes out at −2.03 eV, so neither is given as a value.", "Part of Ac 6d lies far down, among the s bands, which pull its lower mark down to −9.7 eV, and can pull its centre too, which comes out at −2.49 eV, so neither is given as a value."]}, "run_times": {"this_property": ["Our DFT code, r²SCAN+rVV10 single point with density of states (16 atoms, 4×4×4 k-mesh, 8×8×8 k-mesh for the density of states): 84 s on 16 vCPUs (Intel Xeon)."]}}